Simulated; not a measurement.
{"formula": "NdEr3S6", "space_group": "P2_1/m", "property": "point defect", "of": {"defect": "S vacancy", "site": ["S", "2e", 0.4777, 0.25, 0.1117]}, "method": {"name": "DD-RSH-CAM supercell at one k-point, with the atoms held where r²SCAN left them after a search in PBEsol, and corrected for its size", "program": "VASP 6.6.1, with our DFT code for the band gap and the permittivities, and pydefect 0.10.1 for the correction", "known_error": "Seven anion vacancies' levels were 0.2 eV from measured ones on average."}, "notes": ["A shallow level's depth isn't the hybrid's own, since the model takes its mass and permittivity from the study in r²SCAN.", "The remaining notes are on the crystal's structure and ground state.", "Nd and Er are calculated as trivalent, with their 4f electrons held in the core, so those moments and levels are left out. Their PAW files are pslibrary's, regenerated with an added f projector that was set by agreement with VASP.", "The gap in r²SCAN is typically 20 to 30% too narrow, by our tests."], "caution": "Some of these results are doubtful; see the notes after them.", "structure": {"cell": {"a": 10.992, "b": 3.952, "c": 11.262, "beta": 108.85}, "sites": [["Nd", "2e", 0.0492, 0.25, 0.1952], ["Er", "2e", 0.1614, 0.25, 0.5868], ["Er", "2e", 0.4412, 0.25, 0.3328], ["Er", "2e", 0.6801, 0.25, 0.0019], ["S", "2e", 0.1186, 0.25, 0.9635], ["S", "2e", 0.3944, 0.25, 0.5584], ["S", "2e", 0.4777, 0.25, 0.1117], ["S", "2e", 0.7343, 0.25, 0.7719], ["S", "2e", 0.8027, 0.25, 0.2513], ["S", "2e", 0.9182, 0.25, 0.5932]], "relaxed_in": "r²SCAN", "starting_structure": "a calculated one from the Materials Project"}, "values": {"host_band_gap_eV": 2.11, "stable_charges": [2, 1, 0], "further_charges_may_be_stable": true, "transition_levels": [{"charges": "+2/+1", "above_valence_band_eV": 1.95, "below_conduction_band_eV": 0.16, "kind": "shallow donor"}, {"charges": "+1/0", "above_valence_band_eV": 2.07, "below_conduction_band_eV": 0.04, "kind": "shallow donor"}]}, "ground_state": {"method": "r²SCAN", "program": "our DFT code", "energy_above_hull_meV_per_atom": 0, "magnetic_order_without_4f_moments": "none"}, "notes_on_the_results": {"notes": ["Charges from +2 to 0 were calculated, in a supercell of 60 atoms whose images lie 11.0 Å apart. There, at one mean-value k-point, away from Γ, VASP relaxed seven defect structures with PBEsol, and then, with r²SCAN, the best at each charge that the defect held. A relaxation stops, often at its first step in the second functional, once it is predicted to gain under 4 meV more in the first or 8 meV in the second, and that gain is counted. One that runs out of steps may have up to 50 meV left. The size correction (after Kumagai and Oba) uses a static permittivity of 14.3 to 16.9 by axis. Of three sites it is on the one that is lowest at a charge of +2, by 0.35 and 0.97 eV in PBEsol. Its other charges were started only there, and on another site its levels may differ. Of the six sites that S has, only three were calculated.", "VASP then ran DD-RSH-CAM on two of the defect's structures and on the perfect cell, with the atoms held. Those are the states that were stable in r²SCAN or might become so, and the hybrid hasn't tested any other charge. The valence-band top is the perfect cell's highest level, moved by r²SCAN's step from its k-point to the true top, and the gap of 2.1 eV is DD-RSH-CAM's by our DFT code. The 4f electrons of Nd and Er are held in the core, so any band edge, level or trapping that they would bring is left out. DD-RSH-CAM's share of exact exchange falls from 100% at short range to 16% at long range, which is the inverse of the crystal's electronic permittivity, and is half way between at 0.4 Å.", "As the Fermi level rises through the gap, the defect's charge goes from +2 to +1, then 0. (+2/+1) is shallow: no deeper state of its electron was found, and a hydrogen-like model with a calculated band mass of 0.69 free-electron masses binds it by roughly 0.16 eV. (+1/0) is shallow: no deeper state of its electron was found, and a hydrogen-like model with a calculated band mass of 0.69 free-electron masses binds it by roughly 0.039 eV. No negative state was found to be stable in the gap.", "Counting from the valence-band top, the study from r²SCAN's energies, in HSE06's gap of 1.8 eV, has (+2/+1) shallow, about 0.16 eV from the conduction-band bottom by a hydrogen-like model; (+1/0) shallow, about 0.039 eV from the conduction-band bottom by a hydrogen-like model.", "At a charge of +2, its 4 nearest Er (at first 2.65 to 2.87 Å away) move about 0.3 Å outwards.", "In DD-RSH-CAM some of the charge is in a band at a charge of +1, so that state is left out.", "No run was made at a negative charge, since the search stops where PBEsol shows no level of the defect's own for more electrons, so such a state isn't ruled out.", "These further numbers aren't settled. A state at a charge of +1 isn't counted, since some of the charge is in a band. If it is counted, then by DD-RSH-CAM's own states, at +2 and +1, (+2/+1) lies 0.34 eV below the conduction-band bottom. The energy of so spread an electron depends on the cell. At its one k-point, the perfect crystal's lowest empty level lies 0.24 eV above the conduction-band bottom, and the electron gains up to 0.25 eV by exchange with itself."]}, "run_times": {"this_property": ["Our DFT code, r²SCAN DFPT permittivity and Born charges with their ground state (20 atoms, 48 k-points, 336-point k-mesh for the field's response in a reduced basis): 9.8 min on 16 vCPUs (AMD EPYC).", "Our DFT code, RPA@r²SCAN dielectric matrix at one q-point with its ground state (20 atoms, 2 k-points, 1,932 empty bands, 150 eV screening cutoff): 2.1 min on 16 vCPUs (Intel Xeon).", "Our DFT code, DD-RSH-CAM single point (20 atoms, 48 k-points): 4.4 min on 32 vCPUs (Intel Xeon).", "Our DFT code, r²SCAN single point (20 atoms, 24 k-points): 19 s on 4 vCPUs (Intel Xeon).", "Our DFT code, HSE06 single point (20 atoms, 48 k-points): 1.9 min on 32 vCPUs (AMD EPYC).", "Our DFT code, r²SCAN single point with band energies (20 atoms, 48 k-points, bands at 4 k-points): 24 s on 4 vCPUs (Intel Xeon).", "Our DFT code, r²SCAN DFPT Γ-point phonons, permittivity and Born charges with their ground state (20 atoms, 48 k-points, 336-point k-mesh for the field's response in a reduced basis): 34 min on 16 vCPUs (Intel Xeon).", "pydefect, finite-size charge corrections, 8 runs: 2 to 3 s each on 4 vCPUs (AMD EPYC), summing to 18 s.", "Its runs, timed or not, include those on the perfect crystal, and the semilocal search for the defect's structures."]}}